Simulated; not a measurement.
{"formula": "CsRb2VCl6", "space_group": "P2_1/m", "property": "electric field gradients and quadrupole couplings", "method": {"name": "r²SCAN+U+rVV10 (U = 1 eV on V)", "program": "dft", "known_error": "In our tests on 74 crystals, none a known magnet or with a U, 83 quadrupole couplings lay typically 10% from the measured ones, but small ones can be far off, and in four salts with nearly degenerate d orbitals Fe's Mössbauer splittings were mostly 1.6 to 3 times too large."}, "notes": ["The gradients are for atoms at rest. Vzz is the tensor's principal value of largest size. A coupling is the size of eQVzz/h, for the isotope's tabulated quadrupole moment Q (Stone, IAEA, INDC(NDS)-0833, 2021). A site's number counts its element's sites in the structure's order.", "The gradients are those of the magnetic state, whose order, uneven filling of the orbitals or slight distortion can give a site a gradient or an asymmetry that the structure's symmetry forbids. Where it makes a site's atoms differ, the largest is given. An NQR line leaves out the hyperfine field of that order, which would split it.", "The remaining notes are on the crystal's structure and ground state.", "In our tests on five chlorides and bromides, the gap in r²SCAN with a U was up to 1.5 eV too narrow.", "r²SCAN+U+rVV10 can choose the wrong magnetic order, or give one to a crystal that really has none.", "With a U, an order of the d orbitals can distort a crystal far more than it really does."], "caution": "Some of these results are doubtful; see the notes after them.", "values": {"sites": {"Cs": {"Vzz_1e21_V_per_m2": -6.85, "asymmetry": 0.93, "isotope": "133Cs", "quadrupole_coupling_size_MHz": 0.568, "highest_NQR_line_MHz": 0.11}, "Rb1": {"Vzz_1e21_V_per_m2": 2.8, "asymmetry": 0.48, "isotope": "87Rb", "quadrupole_coupling_size_MHz": 9.03, "highest_NQR_line_MHz": 4.69}, "Rb2": {"Vzz_1e21_V_per_m2": 3.04, "asymmetry": 0.56, "isotope": "87Rb", "quadrupole_coupling_size_MHz": 9.82, "highest_NQR_line_MHz": 5.16}, "V": {"Vzz_1e21_V_per_m2": 7.36, "asymmetry": 0.44, "isotope": "51V", "quadrupole_coupling_size_MHz": 9.25, "highest_NQR_line_MHz": 1.94}, "Cl1": {"Vzz_1e21_V_per_m2": 8.45, "asymmetry": 0.07, "Vzz_axis": "along c (towards a neighbouring V)", "isotope": "35Cl", "quadrupole_coupling_size_MHz": 16.7, "highest_NQR_line_MHz": 8.35}, "Cl2": {"Vzz_1e21_V_per_m2": 8.33, "asymmetry": 0.04, "Vzz_axis": "along c (towards a neighbouring V)", "isotope": "35Cl", "quadrupole_coupling_size_MHz": 16.4, "highest_NQR_line_MHz": 8.23}, "Cl3": {"Vzz_1e21_V_per_m2": 9.04, "asymmetry": 0.24, "Vzz_axis": "towards a neighbouring V", "isotope": "35Cl", "quadrupole_coupling_size_MHz": 17.9, "highest_NQR_line_MHz": 9.01}, "Cl4": {"Vzz_1e21_V_per_m2": 8.41, "asymmetry": 0.23, "Vzz_axis": "towards a neighbouring V", "isotope": "35Cl", "quadrupole_coupling_size_MHz": 16.6, "highest_NQR_line_MHz": 8.38}}}, "structure": {"cell": {"a": 9.075, "b": 7.066, "c": 10.812, "beta": 90.61}, "sites": [["Cs", "2e", 0.1662, 0.25, 0.2473], ["Rb", "2e", 0.6606, 0.25, 0.0421], ["Rb", "2e", 0.6634, 0.25, 0.4608], ["V", "2e", 0.3238, 0.25, 0.7479], ["Cl", "2e", 0.3172, 0.25, 0.97], ["Cl", "2e", 0.3199, 0.25, 0.5265], ["Cl", "4f", 0.1435, 0.0058, 0.7476], ["Cl", "4f", 0.4818, 0.5171, 0.2499]], "relaxed_in": "r²SCAN+U+rVV10 (U = 1 eV on V)", "starting_structure": "a calculated one from the Alexandria database"}, "ground_state": {"method": "r²SCAN+U+rVV10", "program": "dft", "energy_above_hull_meV_per_atom": 58, "magnetic_order": "antiferromagnetic", "kind_of_order_is_decided_in_this_method": false}, "notes_on_the_results": {"notes": ["By Löwdin's projections, Cl1's p orbital along the axis of Vzz holds 1.75 electrons, and the two across it 1.92 each on average; Cl3's p orbital along the axis of Vzz holds 1.73 electrons, and the two across it 1.92 each on average; Cl4's p orbital along the axis of Vzz holds 1.75 electrons, and the two across it 1.92 each on average. These counts move charge from anions to cations, so they compare only between sites with like neighbours, and to about 0.03 electron. In our tests an imbalance of under 0.2 electron followed the gradient poorly.", "Where the asymmetry is near 1, Vzz's sign and axis say little.", "The remaining notes are on the crystal's structure and ground state.", "The crystal's relaxation began in space group Pmmn with 20 atoms in the primitive cell, and didn't keep that symmetry.", "The magnetic order is undecided, since the lowest states are too close to rank with confidence. The spins lie 7.1 Å or more apart and hardly couple, so they would be paramagnetic at all but the lowest temperatures.", "The electrons with a U may settle in several states, and this is the lowest that a search found in this cell."]}, "run_times": {"this_property": ["r²SCAN+U+rVV10 single point with electric field gradients (20 atoms, 60 k-points, spin-polarised): 2.3 min on 16 vCPUs (Intel Xeon).", "r²SCAN+U+rVV10 single point (20 atoms, 60 k-points, spin-polarised): 2.3 min on 16 vCPUs (Intel Xeon).", "Together these used 73 vCPU-minutes."]}}